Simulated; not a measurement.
{"formula": "Sc3IrAg2", "space_group": "Cmmm", "property": "electric field gradients and quadrupole couplings", "method": {"name": "r²SCAN", "program": "our DFT code", "known_error": "In our tests on 74 crystals, 83 quadrupole couplings of various elements lay typically 10% from the measured ones, and within 25% four times in five, though small ones can be far off."}, "notes": ["The gradients are for atoms at rest. Vzz is the tensor's principal value of largest size. A coupling is the size of eQVzz/h, for the isotope's tabulated quadrupole moment Q (Stone, IAEA, INDC(NDS)-0833, 2021). A site's number counts its element's sites in the structure's order. The gradients are calculated with harder PAW data than usual, which can change the gradients at elements other than Ir by about a tenth.", "Spin–orbit coupling is left out, which can move the gradients at and beside Ir. In our tests it moved some heavy elements' by next to nothing, and Bi's in Bi₂Se₃ by over half.", "The gradient at Ir is less sure than the known error says. In our repeats of gradients over 0.3 × 10²¹ V/m² that passed our other checks, our DFT code's and VASP's sizes differed by over a quarter at 17 of 48 sites of Ni and 12 of 44 of Ir, against 4% of all others."], "caution": "Some of these results are doubtful; see the notes after them.", "structure": {"cell": {"a": 4.69, "b": 14.042, "c": 6.826}, "sites": [["Sc", "4k", 0, 0, 0.2366], ["Sc", "8n", 0, 0.3285, 0.2317], ["Ir", "4i", 0, 0.1649, 0], ["Ag", "2b", 0.5, 0, 0], ["Ag", "2c", 0.5, 0, 0.5], ["Ag", "4j", 0, 0.1666, 0.5]], "relaxed_in": "r²SCAN", "starting_structure": "a calculated one from the Alexandria database"}, "values": {"sites": {"Sc1": {"Vzz_1e21_V_per_m2": 1.35, "asymmetry": 0.79, "isotope": "45Sc", "quadrupole_coupling_size_MHz": 7.17, "highest_NQR_line_MHz": 1.43}, "Sc2": {"Vzz_1e21_V_per_m2": 0.9, "asymmetry": 0.33, "isotope": "45Sc", "quadrupole_coupling_size_MHz": 4.8, "highest_NQR_line_MHz": 1.02}, "Ag1": {"Vzz_1e21_V_per_m2": 1.29, "asymmetry": 0.57}, "Ag2": {"Vzz_1e21_V_per_m2": -2.05, "asymmetry": 0.74}, "Ag3": {"Vzz_1e21_V_per_m2": null}}}, "ground_state": {"method": "r²SCAN", "program": "our DFT code", "energy_above_hull_meV_per_atom": 9, "magnetic_order": "none"}, "notes_on_the_results": {"notes": ["In 10²¹ V/m², Vzz comes out as +0.63 (asymmetry 0.29) at Ag3. That isn't given as a value, since it changes much with the k-points.", "At Ir, a coarser mesh of k-points changes the gradient by 18%.", "By Löwdin's projections, Ir's d orbitals hold 8.16 electrons, and dxy + dx²−y² − (dxz + dyz)/2 − dz² is +0.02, with z along the axis of Vzz. These counts move charge from anions to cations, so they compare only between sites with like neighbours, and to about 0.03 electron. A positive imbalance makes Vzz more positive, but uneven p orbitals, which aren't counted, often outweigh it.", "At Sc1, Sc2, Ag1 and Ag2, a coarser mesh of k-points may change the gradient by up to a quarter, or by 0.04 × 10²¹ V/m² where it is small."]}, "run_times": {"this_property": ["Our DFT code, r²SCAN single point with electric field gradients (12 atoms, 900 k-points, 800 eV cutoff): 63 s on 16 vCPUs (AMD EPYC).", "Our DFT code, r²SCAN single point with electric field gradients (12 atoms, 384 k-points, 800 eV cutoff): 1.7 min on 4 vCPUs (AMD EPYC).", "Our DFT code, r²SCAN single point (12 atoms, 384 k-points): 57 s on 4 vCPUs (AMD EPYC).", "Together these used 27 vCPU-minutes."]}}